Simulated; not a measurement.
{"formula": "YOF", "space_group": "F-43m", "property": "Raman spectrum", "method": {"name": "harmonic modes at Γ, from force constants, Born charges and Raman tensors by perturbation theory in r²SCAN, with Placzek's formula for a powder's areas at 532 nm and 300 K, off resonance", "program": "The DFT code, with our own scripts for the modes, their symmetries and their areas", "known_error": "In our tests on 40 insulators, half of 110 measured Raman lines were met within 1.4%, and nine in ten within 7%; the line of largest area was the one that is measured strongest in 8 of 10 crystals (whose spectra we took from memory), and no efficiency was set against a measured one."}, "notes": ["Strongest means of largest area. Widths aren't calculated, and a narrow line may stand taller.", "Only a few kinds of bond are examined in naming a mode's motion, so it may also stretch others.", "Stability away from Γ wasn't calculated.", "The remaining notes are on the crystal's structure and ground state.", "The gap in r²SCAN is typically 20 to 30% too narrow, by our tests."], "structure": {"cell": {"a": 5.382}, "sites": [["Y", "4a", 0, 0, 0], ["O", "4c", 0.25, 0.25, 0.25], ["F", "4d", 0.75, 0.75, 0.75]], "relaxed_in": "r²SCAN", "starting_structure": "a calculated one from the Materials Project"}, "values": {"lines_allowed_by_symmetry": 2, "strongest_line_cm-1": 268, "strongest_line_percent_of_area": 65, "strongest_line_efficiency_1e-9_per_cm_per_sr": 110, "total_efficiency_1e-9_per_cm_per_sr": 160, "lines": [{"frequency_cm-1": 268, "symmetry": "T2", "area_percent_of_strongest": 100, "kinetic_energy_and_motion": "F 43%, O 29%, Y 28%; stretches Y–F and Y–O"}, {"frequency_cm-1": 434, "symmetry": "T2", "area_percent_of_strongest": 53, "kinetic_energy_and_motion": "O 58%, F 41%"}], "optical_modes_by_where_symmetry_allows_them": {"Raman and infrared": "2T2"}, "mean_electronic_permittivity": 3.33}, "ground_state": {"method": "r²SCAN", "program": "dft", "energy_above_hull_meV_per_atom": 47, "magnetic_order": "none"}, "notes_on_the_results": {"notes": ["Polar modes are given at their transverse frequencies, with only the Raman area that is scattered within about 15 cm⁻¹ of those. Their longitudinal and oblique waves scatter at other frequencies, up to 564 cm⁻¹, and are left out of the lines, the total and the shares.", "The remaining notes are on the crystal's structure and ground state.", "The crystal lies 47 meV per atom above another structure of this formula, a measured one (COD 2106385) in space group R-3m."]}, "run_times": {"this_property": ["r²SCAN DFPT Γ-point phonons, permittivity and Born charges with their ground state (3 atoms, 6×6×6 k-mesh, further k-points of its own for the field's response): 9 s on 4 vCPUs (AMD EPYC).", "r²SCAN DFPT Raman tensors and χ⁽²⁾ with their ground state (3 atoms, 4×4×4 k-mesh, 5×5×5 k-mesh for the density and further k-points of its own for the field's response): 9 s on 16 vCPUs (AMD EPYC).", "Together these used 3.0 vCPU-minutes."]}}